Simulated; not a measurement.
{"formula": "Cu2ZnHfS4", "space_group": "I-42m", "property": "dielectric response", "method": {"name": "r²SCAN perturbation theory, at 0 K", "program": "dft", "known_error": "In our tests against measurements, in r²SCAN, electronic permittivities over 5, in transition metals' compounds, were typically 16% too high (12 crystals), and static ones under 20 in those compounds were 13% off (10, mostly measured at room temperature)."}, "notes": ["In our tests on crystals that have gaps under 1.5 eV and no Pb or Bi, the electronic permittivity was up to 40% off.", "Our six compounds of Cu had electronic permittivities 15 to 38% too high.", "The indices and the reflectance, at normal incidence, hold well below the gap and above the vibrations, and the polarisability is by Clausius and Mossotti's relation. A single permittivity is a mean over directions, and the single index and the reflectance follow from the mean electronic permittivity. The principal indices are listed lowest first, and the birefringence is their spread.", "Tensors have x along a and y in the plane of a and b, and a Born tensor is that of the atom at its site's listed position, with a row for each direction of the field.", "The listed frequencies are harmonic, at Γ and transverse, with each degenerate set given once. Stability away from Γ wasn't calculated.", "The static permittivity is for a cell that keeps its shape, so it leaves out any part from a piezoelectric strain.", "The values leave out spin–orbit coupling.", "The remaining notes are on the crystal's structure and ground state.", "r²SCAN puts Cu's and Ag's filled d levels too high, so such a compound's gap is typically 0.6 to 1.1 eV too narrow, and can close."], "caution": "Some of these results are doubtful; see the notes after them.", "structure": {"cell": {"a": 5.451, "c": 10.617}, "sites": [["Cu", "4d", 0, 0.5, 0.25], ["Zn", "2a", 0, 0, 0], ["Hf", "2b", 0, 0, 0.5], ["S", "8i", 0.2445, 0.2445, 0.1306]], "relaxed_in": "r²SCAN", "starting_structure": "a calculated one from the Alexandria database"}, "values": {"static_permittivity": 10.1, "electronic_permittivity": 7.48, "ionic_permittivity": 2.58, "refractive_index": 2.73, "principal_refractive_indices": [2.706, 2.706, 2.792], "birefringence": 0.086, "reflectance_below_the_gap": 0.216, "electronic_polarisability_Å3_per_formula_unit": 25.7, "static_permittivity_tensor": [[10.4, 0, 0], [0, 10.4, 0], [0, 0, 9.49]], "electronic_permittivity_tensor": [[7.32, 0, 0], [0, 7.32, 0], [0, 0, 7.79]], "born_charges_e": [{"site": "Cu", "mean": 0.61, "tensor": [[0.62, 0.11, 0], [-0.11, 0.62, 0], [0, 0, 0.58]]}, {"site": "Zn", "mean": 2.18, "tensor": [[2.43, 0, 0], [0, 2.43, 0], [0, 0, 1.69]]}, {"site": "Hf", "mean": 3.63, "tensor": [[3.62, 0, 0], [0, 3.62, 0], [0, 0, 3.67]]}, {"site": "S", "mean": -1.76, "tensor": [[-1.82, -0.83, 0.37], [-0.83, -1.82, 0.37], [0.41, 0.41, -1.63]]}], "infrared_active_frequencies_cm-1": [67, 81, 90, 142, 153, 243, 269, 287, 344, 361], "permittivity_that_each_adds": [0.14, 0.0, 0.2, 0.01, 0.12, 0.65, 0.35, 0.23, 0.69, 0.21], "other_optical_frequencies_cm-1": [68, 275, 288, 299, 373], "highest_polar_longitudinal_frequency_cm-1": 377}, "ground_state": {"method": "r²SCAN", "program": "dft", "energy_above_hull_meV_per_atom": 69, "magnetic_order": "none"}, "notes_on_the_results": {"notes": ["The k-mesh may be coarse for the vibrations. It wasn't refined further, since a small error in their forces would change the static permittivity by under 4%.", "The least direct gap is only 1.47 eV in r²SCAN, whose gaps are usually too narrow, so the electronic permittivity and the figures that grow with it may be too large. In our tests r²SCAN's ε∞ was 7% above measurement in GaAs, but 29% in Cu₂O, whose band edge has d states.", "Of the 2.58 that the ions add to the mean permittivity, 0.69 comes from the vibration at 344 cm⁻¹ (kinetic energy 83% S and 17% Hf), 0.65 from that at 243 cm⁻¹ (74% S and 23% Cu) and 0.35 from that at 269 cm⁻¹ (70% S and 25% Zn). The lowest vibration that adds 0.1 or more is at 67 cm⁻¹ (51% Cu, 28% Hf and 16% S), and adds 0.14. The polar vibrations' mean frequency, weighted by what each adds and taken over inverse squares, is 173 cm⁻¹.", "The lowest optical vibration's kinetic energy is 51% Cu, 28% Hf and 16% S, and the highest one's 100% S."]}, "run_times": {"this_property": ["r²SCAN DFPT Γ-point phonons, permittivity and Born charges with their ground state (8 atoms, 147 k-points, further k-points of its own for the field's response): 17 s on 16 vCPUs (AMD EPYC)."]}}